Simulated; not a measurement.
{"material": "amorphous Si₀.₉Hf₀.₁O₂ on GaP", "family": "amorphous insulators on silicon, germanium and other cubic channels", "design": {"channel": "GaP", "host": "Si", "guest": "Hf", "share": 0.1, "nitrogen": 0}, "what": "one periodic stack of amorphous Si₀.₉Hf₀.₁O₂ and GaP(001), with two interfaces", "formula": "Ga48Hf4O100P40Si40", "method": "A stack is periodic, with two abrupt interfaces on GaP(001), and has no native oxide, interlayer, hydrogen or fixed charge. Both of the channel's faces end in Ga. The insulator has just enough extra anions to take the electrons of the faces' cut bonds. The insulator was melted and quenched between the faces by the learned potential PET-MAD, with every mass set to 25 u, under restraints that keep the channel whole, its back bonds free of anions, the anions apart and the film unpolarised. Then r²SCAN relaxed it for up to about eight steps at one k-point, with the channel's inner planes held, and lined up the two sides by the potentials at their atoms. The insulator's edges are medians over 6 cells of the glass alone, which PET-MAD quenched and r²SCAN relaxed. They are from PBE0 with 1/ε∞ of exact exchange, in one snapshot of PET-MAD's zero-point and 300 K vibrations. The channel's edges are HSE06's at r²SCAN's lattice, with the valence edge raised as spin–orbit coupling raises r²SCAN's. The code is our DFT code, but for the channel's lattice and spin–orbit shift and the glass's ε∞, which are VASP's.", "check_against_measurements": {"summary": "This method failed its check, against internal photoemission from one group on 12 channels and photoemission from seven groups on silicon. Between channels, a change in the insulator's conduction edge over the channel's valence edge was 0.68 eV off (root mean square), where 0.5 was allowed and predicting no change gives 0.70. A change of insulator was 0.69 eV off for electrons, against 0.64, and 0.87 for holes, against 0.92. Without silica, both were about twice as far off as predicting no change. Against internal photoemission, the conduction edges of insulators other than silica lay 0.5 eV too low on silicon, on average, and 0.5 eV too high on germanium. Barriers for holes were 0.7 eV too high on average, and Al₂O₃'s and HfO₂'s on silicon 0.9 to 2.3 eV too high. Nine of the alloy channels weren't compared, SiGe among them. The channel's gap, which the barrier for electrons subtracts, is unchecked, as are the density, the permittivity and the bonds.", "properties": {}}, "caveats": ["The potential feels no long-range field, and it sets where the ions near the interface end up, and so the interface's dipole. Melting eight pairs again in r²SCAN moved their mean barriers by up to 0.7 eV, and the standard errors leave that out.", "A stack has a gap if r²SCAN gives it over 0.3 eV at its one k-point. The others are averaged in, and the mean is unsound if they are the majority.", "By our own rule, a cell is partly crystallised if its cations' strongest Bragg peak is over half a perfect crystal's. Glassy ones have 0.15 to 0.4 of it, and some lie between.", "The hybrid's gaps of these glasses can miss those of real films by about 2 eV either way. Silica's is 9.9 eV against a measured 8.9 (Afanas'ev and Stesmans, 2000)."], "this_stack": {"electron_barrier_ev": 3.779, "hole_barrier_ev": 3.116, "r2scan_gap_at_one_k_point_ev": 1.796}, "mean_of_all_stacks": {"electron_barrier_ev": 2.762, "hole_barrier_ev": 4.133, "percent_with_a_gap": 100.0}, "partly_crystallised": false, "strongest_bragg_peak_of_the_cations": 0.207, "mean_atom_of_the_channel_faces": {"bonds_to_insulator_anions": 2.062, "bonds_to_insulator_cations": 0.0, "bonds_along_the_face": 0.0, "share_with_under_four_bonds": 0.0}, "largest_force_left_ev_angstrom": 0.053, "quench_ps": 13.8, "structure_from_learned_potential": {"lattice_angstrom": [[10.9, 0.0, 0.0], [0.0, 10.9, 0.0], [0.0, 0.0, 32.699]], "sites_fractional": [["Ga", 0.0076, 0.9875, 0.4236], ["Ga", 0.2851, 0.2646, 0.4192], ["Ga", 0.0052, 0.4857, 0.4163], ["Ga", 0.2894, 0.7624, 0.4214], ["Ga", 0.5105, 0.9849, 0.409], ["Ga", 0.7503, 0.2397, 0.4092], ["Ga", 0.4897, 0.4992, 0.4149], ["Ga", 0.7725, 0.7805, 0.4116], ["P", 0.1378, 0.3686, 0.3765], ["P", 0.3752, 0.1177, 0.3757], ["P", 0.1372, 0.8715, 0.3807], ["P", 0.3738, 0.6256, 0.3731], ["P", 0.6278, 0.3797, 0.3747], ["P", 0.8902, 0.1171, 0.3759], ["P", 0.6345, 0.8713, 0.3672], ["P", 0.8822, 0.6255, 0.3781], ["Ga", 0.0056, 0.2507, 0.3342], ["Ga", 0.2468, 0.9988, 0.3342], ["Ga", 0.0066, 0.7515, 0.3354], ["Ga", 0.2488, 0.4998, 0.3329], ["Ga", 0.5007, 0.2499, 0.3341], ["Ga", 0.7589, 0.0065, 0.3314], ["Ga", 0.499, 0.7458, 0.3312], ["Ga", 0.7536, 0.5041, 0.3339], ["P", 0.125, 0.125, 0.2917], ["P", 0.375, 0.375, 0.2917], ["P", 0.125, 0.625, 0.2917], ["P", 0.375, 0.875, 0.2917], ["P", 0.625, 0.125, 0.2917], ["P", 0.875, 0.375, 0.2917], ["P", 0.625, 0.625, 0.2917], ["P", 0.875, 0.875, 0.2917], ["Ga", 0.0, 0.0, 0.25], ["Ga", 0.25, 0.25, 0.25], ["Ga", 0.0, 0.5, 0.25], ["Ga", 0.25, 0.75, 0.25], ["Ga", 0.5, 0.0, 0.25], ["Ga", 0.75, 0.25, 0.25], ["Ga", 0.5, 0.5, 0.25], ["Ga", 0.75, 0.75, 0.25], ["P", 0.125, 0.375, 0.2083], ["P", 0.375, 0.125, 0.2083], ["P", 0.125, 0.875, 0.2083], ["P", 0.375, 0.625, 0.2083], ["P", 0.625, 0.375, 0.2083], ["P", 0.875, 0.125, 0.2083], ["P", 0.625, 0.875, 0.2083], ["P", 0.875, 0.625, 0.2083], ["Ga", 0.0, 0.25, 0.1667], ["Ga", 0.25, 0.0, 0.1667], ["Ga", 0.0, 0.75, 0.1667], ["Ga", 0.25, 0.5, 0.1667], ["Ga", 0.5, 0.25, 0.1667], ["Ga", 0.75, 0.0, 0.1667], ["Ga", 0.5, 0.75, 0.1667], ["Ga", 0.75, 0.5, 0.1667], ["P", 0.125, 0.125, 0.125], ["P", 0.375, 0.375, 0.125], ["P", 0.125, 0.625, 0.125], ["P", 0.375, 0.875, 0.125], ["P", 0.625, 0.125, 0.125], ["P", 0.875, 0.375, 0.125], ["P", 0.625, 0.625, 0.125], ["P", 0.875, 0.875, 0.125], ["Ga", 0.9914, 0.0113, 0.0831], ["Ga", 0.2517, 0.2453, 0.0814], ["Ga", 0.0, 0.5037, 0.0814], ["Ga", 0.2403, 0.7592, 0.0881], ["Ga", 0.5031, 0.9973, 0.0815], ["Ga", 0.7464, 0.2543, 0.0829], ["Ga", 0.5123, 0.4896, 0.0861], ["Ga", 0.7482, 0.7532, 0.0802], ["P", 0.1269, 0.3767, 0.0394], ["P", 0.386, 0.1265, 0.0395], ["P", 0.1256, 0.8867, 0.0453], ["P", 0.3777, 0.626, 0.0578], ["P", 0.631, 0.3824, 0.0382], ["P", 0.863, 0.1311, 0.0399], ["P", 0.6208, 0.8689, 0.035], ["P", 0.8779, 0.6358, 0.0352], ["Ga", 0.9637, 0.2856, 0.0016], ["Ga", 0.27, 0.983, 0.0029], ["Ga", 0.0354, 0.7505, 0.0004], ["Ga", 0.2676, 0.5193, 0.0105], ["Ga", 0.5255, 0.2384, 0.9954], ["Ga", 0.7283, 0.018, 0.9932], ["Ga", 0.4659, 0.7354, 0.0054], ["Ga", 0.75, 0.5107, 0.9933], ["O", 0.0971, 0.665, 0.7827], ["Si", 0.573, 0.7127, 0.5607], ["Si", 0.2281, 0.6052, 0.7917], ["Si", 0.5371, 0.7506, 0.4704], ["O", 0.4677, 0.3314, 0.9537], ["O", 0.0303, 0.5954, 0.6096], ["O", 0.6882, 0.7389, 0.8865], ["Si", 0.3656, 0.6118, 0.6217], ["Si", 0.8466, 0.3506, 0.4798], ["O", 0.1293, 0.8134, 0.9489], ["O", 0.0277, 0.357, 0.7057], ["O", 0.6061, 0.1841, 0.7341], ["O", 0.6213, 0.0991, 0.4303], ["O", 0.2889, 0.4816, 0.4978], ["Si", 0.7108, 0.6005, 0.9033], ["Si", 0.976, 0.6682, 0.6487], ["Si", 0.6865, 0.4697, 0.5375], ["O", 0.8041, 0.1167, 0.8909], ["O", 0.6257, 0.1288, 0.9731], ["Hf", 0.3748, 0.1058, 0.5696], ["O", 0.6369, 0.546, 0.6878], ["O", 0.2574, 0.2186, 0.4729], ["Si", 0.2316, 0.2243, 0.7992], ["O", 0.7105, 0.2009, 0.6114], ["O", 0.2876, 0.0259, 0.5216], ["O", 0.3715, 0.1814, 0.8954], ["O", 0.6836, 0.7951, 0.4628], ["O", 0.8421, 0.7067, 0.8241], ["Si", 0.5189, 0.4524, 0.6847], ["Si", 0.2607, 0.0964, 0.8754], ["O", 0.879, 0.4139, 0.9675], ["Si", 0.76, 0.8054, 0.8483], ["O", 0.5425, 0.3127, 0.6701], ["Si", 0.2589, 0.0964, 0.6679], ["O", 0.8444, 0.9036, 0.8694], ["Si", 0.6172, 0.69, 0.7002], ["Si", 0.1137, 0.8831, 0.903], ["O", 0.4902, 0.8619, 0.765], ["O", 0.081, 0.7551, 0.6696], ["O", 0.2473, 0.7073, 0.4702], ["O", 0.2415, 0.9522, 0.8887], ["O", 0.541, 0.0499, 0.5858], ["O", 0.8486, 0.3647, 0.6497], ["O", 0.6443, 0.7757, 0.6616], ["Si", 0.3564, 0.3091, 0.923], ["O", 0.6795, 0.8763, 0.8136], ["O", 0.2554, 0.668, 0.9103], ["Si", 0.7362, 0.8239, 0.6259], ["O", 0.0731, 0.5407, 0.4619], ["O", 0.7136, 0.0117, 0.4984], ["O", 0.0948, 0.4012, 0.5654], ["Si", 0.8127, 0.3039, 0.6066], ["O", 0.1148, 0.1686, 0.5379], ["Si", 0.1273, 0.5415, 0.5769], ["Hf", 0.7646, 0.2381, 0.7566], ["O", 0.4814, 0.4518, 0.8106], ["O", 0.2329, 0.2965, 0.9519], ["Si", 0.5433, 0.5635, 0.8357], ["O", 0.3406, 0.8336, 0.9788], ["O", 0.4405, 0.6281, 0.864], ["Hf", 0.0065, 0.6497, 0.8347], ["O", 0.8045, 0.3436, 0.8915], ["O", 0.758, 0.4044, 0.5748], ["O", 0.5918, 0.6608, 0.8028], ["Si", 0.2573, 0.7146, 0.9571], ["O", 0.7535, 0.9707, 0.6262], ["O", 0.8648, 0.7535, 0.6321], ["O", 0.6571, 0.8082, 0.5844], ["O", 0.2609, 0.5392, 0.5975], ["O", 0.469, 0.4335, 0.7308], ["O", 0.266, 0.4816, 0.7681], ["Si", 0.0266, 0.2797, 0.5507], ["O", 0.7456, 0.2374, 0.4703], ["O", 0.216, 0.5757, 0.8414], ["O", 0.9634, 0.2361, 0.8433], ["O", 0.5771, 0.075, 0.6641], ["O", 0.9543, 0.3053, 0.5079], ["O", 0.4247, 0.5139, 0.6529], ["Si", 0.5208, 0.1795, 0.6931], ["O", 0.2609, 0.1019, 0.8259], ["O", 0.1814, 0.3269, 0.8315], ["O", 0.8608, 0.5683, 0.9048], ["O", 0.0916, 0.0462, 0.4663], ["Si", 0.6148, 0.7906, 0.7798], ["O", 0.1423, 0.1684, 0.893], ["O", 0.0391, 0.4027, 0.8992], ["O", 0.3761, 0.6144, 0.9716], ["Si", 0.8999, 0.4246, 0.6921], ["O", 0.2887, 0.1325, 0.6214], ["O", 0.5342, 0.6137, 0.4532], ["O", 0.9158, 0.1623, 0.734], ["Si", 0.8629, 0.9915, 0.9081], ["O", 0.8072, 0.9447, 0.9509], ["Si", 0.8225, 0.2291, 0.8596], ["Si", 0.1374, 0.1827, 0.9423], ["Si", 0.645, 0.0719, 0.6202], ["Si", 0.3142, 0.5701, 0.8796], ["O", 0.5585, 0.4132, 0.5239], ["Si", 0.0516, 0.217, 0.7221], ["Si", 0.1857, 0.5859, 0.4909], ["O", 0.1923, 0.0634, 0.9638], ["O", 0.2334, 0.9504, 0.6634], ["Si", 0.1849, 0.1076, 0.4987], ["O", 0.3561, 0.2736, 0.5553], ["O", 0.4149, 0.3631, 0.4367], ["O", 0.472, 0.691, 0.7131], ["O", 0.8036, 0.3933, 0.7291], ["O", 0.7441, 0.2328, 0.8176], ["O", 0.3416, 0.6967, 0.7852], ["O", 0.5136, 0.7703, 0.5185], ["Si", 0.3894, 0.7691, 0.7452], ["O", 0.9316, 0.2396, 0.5857], ["O", 0.4481, 0.8459, 0.4417], ["Si", 0.9008, 0.426, 0.9165], ["O", 0.8698, 0.8278, 0.5225], ["O", 0.0104, 0.9847, 0.9125], ["O", 0.9266, 0.569, 0.6825], ["O", 0.6462, 0.5163, 0.8679], ["O", 0.6673, 0.5809, 0.9504], ["O", 0.885, 0.3688, 0.4321], ["O", 0.3746, 0.1429, 0.6972], ["O", 0.1325, 0.2062, 0.7637], ["Si", 0.7937, 0.8871, 0.4891], ["Si", 0.0477, 0.3565, 0.8502], ["O", 0.6908, 0.7497, 0.7389], ["O", 0.4649, 0.661, 0.589], ["O", 0.5178, 0.1722, 0.5003], ["O", 0.8672, 0.8992, 0.4417], ["O", 0.2664, 0.8063, 0.7216], ["O", 0.3086, 0.7288, 0.6452], ["O", 0.361, 0.2688, 0.78], ["O", 0.1579, 0.6343, 0.9873], ["O", 0.7766, 0.4665, 0.4973], ["Hf", 0.4053, 0.3426, 0.5037], ["Si", 0.397, 0.4099, 0.7723], ["O", 0.6701, 0.6107, 0.5475], ["Si", 0.2191, 0.8085, 0.6743], ["O", 0.9993, 0.2102, 0.9549], ["O", 0.3346, 0.4317, 0.8953], ["O", 0.9848, 0.4711, 0.8277], ["Si", 0.6394, 0.1265, 0.4798], ["O", 0.129, 0.6217, 0.5354], ["O", 0.0705, 0.7821, 0.8707], ["O", 0.1317, 0.1505, 0.6867]]}, "structure_after_r2scan": {"lattice_angstrom": [[10.9, 0.0, 0.0], [0.0, 10.9, 0.0], [0.0, 0.0, 32.699]], "sites_fractional": [["Ga", 0.9991, 0.9889, 0.4243], ["Ga", 0.2773, 0.2668, 0.4196], ["Ga", 0.999, 0.4865, 0.4171], ["Ga", 0.2817, 0.7633, 0.4212], ["Ga", 0.5038, 0.9844, 0.4089], ["Ga", 0.7458, 0.2445, 0.4089], ["Ga", 0.485, 0.4995, 0.415], ["Ga", 0.7664, 0.7821, 0.4136], ["P", 0.132, 0.3702, 0.3765], ["P", 0.37, 0.1193, 0.3761], ["P", 0.1319, 0.8741, 0.3809], ["P", 0.3692, 0.6264, 0.3732], ["P", 0.6229, 0.3813, 0.3743], ["P", 0.8848, 0.1181, 0.3765], ["P", 0.6304, 0.8702, 0.3678], ["P", 0.8782, 0.628, 0.3791], ["Ga", 0.0031, 0.2493, 0.3342], ["Ga", 0.245, 0.9982, 0.3342], ["Ga", 0.0048, 0.7515, 0.3357], ["Ga", 0.2468, 0.4986, 0.3329], ["Ga", 0.4983, 0.2485, 0.3342], ["Ga", 0.7563, 0.0046, 0.3319], ["Ga", 0.4969, 0.7441, 0.3314], ["Ga", 0.7526, 0.5041, 0.3341], ["P", 0.125, 0.125, 0.2917], ["P", 0.375, 0.375, 0.2917], ["P", 0.125, 0.625, 0.2917], ["P", 0.375, 0.875, 0.2917], ["P", 0.625, 0.125, 0.2917], ["P", 0.875, 0.375, 0.2917], ["P", 0.625, 0.625, 0.2917], ["P", 0.875, 0.875, 0.2917], ["Ga", 0.0, 0.0, 0.25], ["Ga", 0.25, 0.25, 0.25], ["Ga", 0.0, 0.5, 0.25], ["Ga", 0.25, 0.75, 0.25], ["Ga", 0.5, 0.0, 0.25], ["Ga", 0.75, 0.25, 0.25], ["Ga", 0.5, 0.5, 0.25], ["Ga", 0.75, 0.75, 0.25], ["P", 0.125, 0.375, 0.2083], ["P", 0.375, 0.125, 0.2083], ["P", 0.125, 0.875, 0.2083], ["P", 0.375, 0.625, 0.2083], ["P", 0.625, 0.375, 0.2083], ["P", 0.875, 0.125, 0.2083], ["P", 0.625, 0.875, 0.2083], ["P", 0.875, 0.625, 0.2083], ["Ga", 0.0, 0.25, 0.1667], ["Ga", 0.25, 0.0, 0.1667], ["Ga", 0.0, 0.75, 0.1667], ["Ga", 0.25, 0.5, 0.1667], ["Ga", 0.5, 0.25, 0.1667], ["Ga", 0.75, 0.0, 0.1667], ["Ga", 0.5, 0.75, 0.1667], ["Ga", 0.75, 0.5, 0.1667], ["P", 0.125, 0.125, 0.125], ["P", 0.375, 0.375, 0.125], ["P", 0.125, 0.625, 0.125], ["P", 0.375, 0.875, 0.125], ["P", 0.625, 0.125, 0.125], ["P", 0.875, 0.375, 0.125], ["P", 0.625, 0.625, 0.125], ["P", 0.875, 0.875, 0.125], ["Ga", 0.9907, 0.0113, 0.0833], ["Ga", 0.2498, 0.2456, 0.0812], ["Ga", 0.9994, 0.5035, 0.081], ["Ga", 0.2405, 0.7586, 0.0878], ["Ga", 0.5014, 0.9973, 0.0811], ["Ga", 0.7449, 0.2537, 0.0825], ["Ga", 0.5116, 0.4902, 0.0862], ["Ga", 0.7465, 0.7528, 0.08], ["P", 0.1229, 0.3743, 0.0386], ["P", 0.3807, 0.1239, 0.0389], ["P", 0.122, 0.8844, 0.0456], ["P", 0.3763, 0.6245, 0.0576], ["P", 0.6251, 0.3797, 0.0378], ["P", 0.8603, 0.1278, 0.04], ["P", 0.6154, 0.8664, 0.0349], ["P", 0.8735, 0.6332, 0.0351], ["Ga", 0.9572, 0.2832, 0.0007], ["Ga", 0.2629, 0.9797, 0.0022], ["Ga", 0.0286, 0.7502, 0.0005], ["Ga", 0.2639, 0.5174, 0.0106], ["Ga", 0.5175, 0.2367, 0.9946], ["Ga", 0.7229, 0.0154, 0.9936], ["Ga", 0.4583, 0.7337, 0.0039], ["Ga", 0.7435, 0.5076, 0.9931], ["O", 0.0743, 0.656, 0.7829], ["Si", 0.5523, 0.7063, 0.5611], ["Si", 0.2059, 0.5969, 0.7915], ["Si", 0.5285, 0.7513, 0.4704], ["O", 0.4522, 0.3227, 0.9525], ["O", 0.0048, 0.594, 0.6081], ["O", 0.6681, 0.7294, 0.8864], ["Si", 0.3418, 0.6065, 0.6213], ["Si", 0.8358, 0.3521, 0.4798], ["O", 0.1178, 0.8074, 0.9487], ["O", 0.0076, 0.3537, 0.7067], ["O", 0.5837, 0.1825, 0.7336], ["O", 0.615, 0.0986, 0.4292], ["O", 0.2847, 0.4884, 0.4994], ["Si", 0.693, 0.5914, 0.9029], ["Si", 0.9531, 0.665, 0.648], ["Si", 0.6787, 0.4695, 0.5376], ["O", 0.7849, 0.1065, 0.8901], ["O", 0.6235, 0.1299, 0.9742], ["Hf", 0.3559, 0.1089, 0.5705], ["O", 0.6133, 0.5406, 0.6867], ["O", 0.2454, 0.2241, 0.4733], ["Si", 0.2113, 0.215, 0.7984], ["O", 0.6949, 0.1967, 0.6126], ["O", 0.2777, 0.0286, 0.5211], ["O", 0.3544, 0.1709, 0.8945], ["O", 0.6725, 0.8031, 0.464], ["O", 0.8205, 0.6959, 0.824], ["Si", 0.4945, 0.4479, 0.6845], ["Si", 0.2436, 0.0861, 0.8741], ["O", 0.8711, 0.4109, 0.9671], ["Si", 0.7392, 0.7956, 0.848], ["O", 0.5159, 0.3082, 0.6695], ["Si", 0.236, 0.0934, 0.6678], ["O", 0.8248, 0.8926, 0.8692], ["Si", 0.5938, 0.6841, 0.6999], ["Si", 0.0966, 0.8732, 0.9023], ["O", 0.4672, 0.8536, 0.7654], ["O", 0.0592, 0.7516, 0.6682], ["O", 0.2294, 0.7078, 0.4687], ["O", 0.2244, 0.9419, 0.8877], ["O", 0.5216, 0.0515, 0.5856], ["O", 0.8313, 0.36, 0.6501], ["O", 0.6202, 0.7727, 0.6621], ["Si", 0.3403, 0.2992, 0.9219], ["O", 0.6572, 0.8658, 0.8137], ["O", 0.2356, 0.6544, 0.9113], ["Si", 0.7117, 0.8202, 0.6262], ["O", 0.0649, 0.5283, 0.4645], ["O", 0.7068, 0.0218, 0.4983], ["O", 0.0679, 0.4057, 0.5616], ["Si", 0.7976, 0.2985, 0.607], ["O", 0.108, 0.172, 0.5391], ["Si", 0.1044, 0.5426, 0.5759], ["Hf", 0.7422, 0.2363, 0.7563], ["O", 0.4582, 0.4423, 0.8112], ["O", 0.2176, 0.2864, 0.951], ["Si", 0.522, 0.5539, 0.8359], ["O", 0.3317, 0.8302, 0.978], ["O", 0.4203, 0.6204, 0.8642], ["Hf", 0.9847, 0.6391, 0.8347], ["O", 0.7874, 0.3338, 0.8925], ["O", 0.7434, 0.3984, 0.5749], ["O", 0.5699, 0.6505, 0.8028], ["Si", 0.2473, 0.7098, 0.9568], ["O", 0.7314, 0.9665, 0.6267], ["O", 0.8394, 0.7484, 0.6325], ["O", 0.6297, 0.8062, 0.5853], ["O", 0.2347, 0.5333, 0.5986], ["O", 0.4487, 0.4295, 0.7311], ["O", 0.2437, 0.4731, 0.7681], ["Si", 0.0094, 0.2762, 0.5503], ["O", 0.7271, 0.248, 0.4688], ["O", 0.1961, 0.5666, 0.8413], ["O", 0.9447, 0.2258, 0.8439], ["O", 0.5549, 0.0715, 0.6639], ["O", 0.9348, 0.2868, 0.5072], ["O", 0.3986, 0.5102, 0.6535], ["Si", 0.4974, 0.1754, 0.6928], ["O", 0.2413, 0.0918, 0.8248], ["O", 0.163, 0.3166, 0.8313], ["O", 0.8436, 0.5599, 0.9034], ["O", 0.0811, 0.0496, 0.467], ["Si", 0.5915, 0.7807, 0.7798], ["O", 0.1256, 0.1574, 0.8924], ["O", 0.023, 0.3948, 0.8983], ["O", 0.3686, 0.6122, 0.9706], ["Si", 0.8806, 0.4215, 0.6924], ["O", 0.2664, 0.1329, 0.6216], ["O", 0.5332, 0.616, 0.452], ["O", 0.8918, 0.1595, 0.7337], ["Si", 0.8457, 0.9822, 0.9073], ["O", 0.7936, 0.9369, 0.9509], ["Si", 0.8032, 0.221, 0.8596], ["Si", 0.1224, 0.1728, 0.9415], ["Si", 0.6253, 0.0694, 0.6204], ["Si", 0.2945, 0.5602, 0.8793], ["O", 0.5545, 0.4129, 0.5204], ["Si", 0.0288, 0.2124, 0.7222], ["Si", 0.1759, 0.5865, 0.4916], ["O", 0.1768, 0.0548, 0.964], ["O", 0.2116, 0.9474, 0.6628], ["Si", 0.175, 0.1115, 0.499], ["O", 0.3507, 0.2777, 0.5563], ["O", 0.4061, 0.3659, 0.4367], ["O", 0.4488, 0.6851, 0.7128], ["O", 0.7829, 0.3916, 0.7293], ["O", 0.7252, 0.2294, 0.8175], ["O", 0.318, 0.6893, 0.7845], ["O", 0.4974, 0.763, 0.5182], ["Si", 0.3658, 0.7627, 0.7447], ["O", 0.9181, 0.2357, 0.5864], ["O", 0.439, 0.8459, 0.4417], ["Si", 0.8855, 0.4185, 0.9158], ["O", 0.8528, 0.8326, 0.525], ["O", 0.9936, 0.9752, 0.9114], ["O", 0.9075, 0.5654, 0.6822], ["O", 0.6256, 0.5067, 0.8682], ["O", 0.6551, 0.5736, 0.9507], ["O", 0.876, 0.3715, 0.4323], ["O", 0.3516, 0.1374, 0.6973], ["O", 0.1093, 0.1983, 0.7637], ["Si", 0.7828, 0.8938, 0.4906], ["Si", 0.0289, 0.3466, 0.8494], ["O", 0.6677, 0.7403, 0.739], ["O", 0.4422, 0.6508, 0.5879], ["O", 0.5033, 0.1738, 0.4977], ["O", 0.8596, 0.901, 0.4434], ["O", 0.2439, 0.8012, 0.7206], ["O", 0.2874, 0.7266, 0.6439], ["O", 0.34, 0.2605, 0.779], ["O", 0.1534, 0.6353, 0.9903], ["O", 0.7768, 0.4715, 0.4994], ["Hf", 0.3967, 0.3443, 0.5039], ["Si", 0.3752, 0.4023, 0.7721], ["O", 0.6555, 0.6075, 0.5502], ["Si", 0.1972, 0.8051, 0.6732], ["O", 0.9848, 0.2015, 0.9546], ["O", 0.317, 0.4215, 0.8944], ["O", 0.9644, 0.4601, 0.8268], ["Si", 0.6278, 0.1314, 0.4784], ["O", 0.117, 0.6267, 0.5355], ["O", 0.0509, 0.7695, 0.8713], ["O", 0.1083, 0.1463, 0.6866]]}, "definitions": "The barrier for holes is the channel's valence edge less the insulator's, and that for electrons is the insulator's conduction edge less the channel's. By our own rule, the glass's valence edge passes over one filled level for every 20 anions, which in oxides usually puts it 0.2 to 0.7 eV under the highest, and with nitrogen can put it further. Its conduction edge passes over up to as many empty levels that are spread over fewer than ten atoms.", "run_times": ["r²SCAN and HSE06 on the channel's crystal in our DFT code (8 atoms): 15 s on 16 vCPUs (AMD EPYC).", "melt, quench and vibrations of the glass with PET-MAD, 6 runs (114 atoms): 2,569 to 2,647 s each on 4 vCPUs (AMD EPYC).", "r²SCAN relaxation of the glass in our DFT code, 6 runs (114 atoms): 123 to 323 s each on 16 vCPUs (AMD EPYC, Intel Xeon).", "levels of the glass in our DFT code, once with HSE06 and twice with dielectric-dependent PBE0, 6 runs (114 atoms): 223 to 369 s each on 16 vCPUs (AMD EPYC, Intel Xeon).", "melt and quench of the insulator on the channel with PET-MAD, 10 runs (232 atoms): 702 to 1,213 s each on 16 vCPUs (Intel Xeon).", "r²SCAN relaxation of the stack in our DFT code, 10 runs (232 atoms): 145 to 321 s each on 16 vCPUs (AMD EPYC, Intel Xeon)."]}